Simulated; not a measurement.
{"formula": "C30H38N6O2", "space_group": "P-1", "property": "refractive index and optical absorption", "method": {"name": "r²SCAN+rVV10 by independent particles, moved to HSE06's gap, without excitons, local fields, phonons or spin–orbit coupling", "program": "dft", "known_error": "In our tests on three crystals of molecules or rare-gas atoms the refractive index was 6 to 9% too high, partly because their relaxed cells are denser than the measured ones."}, "notes": ["Local fields, which are strong in a molecule or a molecular ion, would lower the index most along its bonds, and can halve the birefringence, though they hardly changed a carbonate's.", "The onsets rest on HSE06's gap, which is too narrow in such crystals, and leave out excitons, which lower a real edge and so take back much of that error, or reverse it. In our two tests, that gap lay 0.3 and 0.4 eV above the measured edge of absorption.", "Coordinates of k are in the reciprocal axes of the conventional cell."], "caution": "The crystal's structure or ground state is in some doubt; see the notes after the results.", "structure": {"cell": {"a": 8.535, "b": 8.967, "c": 10.506, "alpha": 116.28, "beta": 98.19, "gamma": 103.08}, "sites": [["C", "2i", -0.0052, 0.3399, 0.1523], ["C", "2i", 0.0222, 0.1888, 0.6603], ["C", "2i", 0.038, 0.1409, 0.7709], ["C", "2i", 0.0959, 0.2872, 0.2471], ["C", "2i", 0.1359, 0.8505, 0.4337], ["C", "2i", 0.1724, 0.2731, 0.6414], ["C", "2i", 0.1906, 0.1717, 0.8572], ["C", "2i", 0.2157, 0.4459, 0.3893], ["C", "2i", 0.2893, 0.3981, 0.5003], ["C", "2i", 0.3278, 0.3047, 0.7269], ["C", "2i", 0.3407, 0.256, 0.8381], ["C", "2i", 0.3532, 0.6357, 0.097], ["C", "2i", 0.4254, 0.9585, 0.5073], ["C", "2i", 0.4359, 0.9082, 0.6191], ["C", "2i", 0.4999, 0.7708, 0.9667], ["H", "2i", 0.0098, 0.2046, 0.2757], ["H", "2i", 0.0762, 0.9249, 0.2154], ["H", "2i", 0.0915, 0.7754, 0.9482], ["H", "2i", 0.0787, 0.5844, 0.7856], ["H", "2i", 0.0745, 0.4216, 0.1188], ["H", "2i", 0.149, 0.5371, 0.4421], ["H", "2i", 0.1356, 0.8188, 0.5228], ["H", "2i", 0.1667, 0.2067, 0.1849], ["H", "2i", 0.1962, 0.1304, 0.9395], ["H", "2i", 0.2519, 0.5826, -0.0025], ["H", "2i", 0.3184, 0.5187, 0.3657], ["H", "2i", 0.3551, 0.3031, 0.4541], ["H", "2i", 0.3745, 0.5161, 0.6001], ["H", "2i", 0.3581, 0.5267, 0.1163], ["H", "2i", 0.3246, 0.7344, 0.1904], ["H", "2i", 0.3698, 0.7347, 0.909], ["H", "2i", 0.4393, 0.3642, 0.7067], ["H", "2i", 0.444, 0.0863, 0.9791], ["H", "2i", 0.436, 0.2889, 0.1161], ["O", "2i", 0.1494, 0.3191, 0.5362], ["N", "2i", 0.2759, 0.9235, 0.4163], ["N", "2i", 0.4318, 0.8597, 0.7045], ["N", "2i", 0.4913, 0.2908, 0.9268]], "relaxed_in": "r²SCAN+rVV10", "starting_structure": "a measured one from the Crystallography Open Database"}, "values": {"refractive_index_at_long_wavelengths": 2.05, "electronic_permittivity": 4.5, "refractive_index_at_589_nm": 1.24, "refractive_index_at_589_nm_by_polarisation": {"nearly perpendicular to the bc plane": 0.28, "at 47° from b": 1.51, "at 21° from c": 1.94}, "birefringence_at_long_wavelengths": 1.25, "birefringence_at_589_nm": 1.665, "abbe_number": null, "onset_of_direct_absorption_at_1_per_μm_eV": 1.72, "onset_above_band_gap_eV": 0.06, "onset_of_direct_absorption_at_10_per_μm_eV": 1.75, "direct_absorption_at_589_nm_per_μm": null, "efficiency_of_an_ideal_solar_cell_0.5_μm_thick_by_direct_absorption_percent": 24.0}, "ground_state": {"method": "r²SCAN+rVV10", "program": "dft", "energy_above_hull_meV_per_atom": 191, "magnetic_order": "none"}, "notes_on_the_results": {"notes": ["Every transition is moved up by 0.47 eV, which makes the least direct gap 1.72 eV, as in HSE06. The band gap in HSE06 is 1.66 eV, and without phonons nothing is absorbed between the two.", "The transition across r²SCAN+rVV10's least direct gap, at the zone-boundary point k = (0.5, 0, 0), is allowed: its Kane energy 2|p|²/m is 1.71 eV, as a mean over polarisations.", "Some polarisation reaches 1 per μm at 1.72 eV, and at 3.15 eV all of them do, a spread of 1.43 eV. The first polarisation lies perpendicular to the bc plane and the last at 41° from b, 85° apart. In between, the strongest absorption falls back to 0.00 per μm, at 2.16 eV.", "Up to 9 eV, the mean ε₂, smoothed by 0.1 eV, has 9 peaks, of which the lowest in energy and the most prominent are 13 at 1.9 eV, 2.3 at 3.2 eV, 2.0 at 5.6 eV and 1.4 at 6.9 eV.", "Light of 589 nm lies above the direct gap, so the index there is the real part of a complex one, which we haven't tested and which can change fast with the wavelength. The mean index doesn't rise from 656 nm to 486, where it is 2.61 and 1.22, so it has no Abbe number.", "The mean indices, the absorption, its onsets and the efficiency are from n and k averaged over the three principal polarisations, whose permittivities are the eigenvalues of the complex tensor. The electronic permittivity is the mean of those eigenvalues in the static limit, and so needn't be the mean index squared. At 589 nm the three polarisations have indices of 0.28, 1.51 and 1.94, and coefficients 4πk/λ of 100, 0.07 and 0.02 per μm. The onsets that are given for single polarisations are for linear ones, which needn't be these. Where the polarisations differ much, a real film or powder can be far from their mean, depending on its grains' size and orientation. For the first polarisation, ε₁ is negative, and a flat face would reflect 95% of the light, so the coefficient says how fast light dies away inside the crystal, and not how much of a beam is absorbed. No mean absorption is given at that wavelength, since at least one polarisation both absorbs and has a negative ε₁, with a reflectance of over 90%, so its coefficient is no fair measure of its absorption. Strong transitions at lower photon energies push at least one polarisation's ε₁ near or below zero there. Local fields and those transitions' lifetimes would move and weaken that resonance, so the values at this wavelength are only rough.", "Sunlight (AM1.5G) offers 23.8 mA/cm² above the band gap of 1.66 eV, of which a film 500 nm thick on a mirror, with no reflection at its front, absorbs 19.2 by direct transitions. With only the radiative loss of a perfect absorber with that gap, a film's efficiency would be 24.0%.", "At photon energies where a polarisation has a negative ε₁ and an ε₂ under 0.05, it reflects light and hardly absorbs it, so its k counts as zero in the absorption, the onsets and the efficiency. That holds for a uniform film, and for these smeared lines, which have no far tails. Lines with tails could absorb much of that light, and so could a film of very fine grains, unless all three ε₁ are negative. Counting that k would raise the efficiency from 24.0 to 26.4%. Part of the solar current comes from photon energies at which a polarisation has a negative ε₁, and a flat face would reflect over 90% of its light. Leaving those k out would lower the efficiency from 24.0 to 17.0%.", "The remaining notes are on the crystal's structure and ground state.", "Its volume ends 8% smaller than in the measured structure from which it began. The calculation leaves out thermal and zero-point expansion.", "In our tests on crystals of molecules, so narrow a gap in r²SCAN+rVV10 was typically 25 to 40% narrower than HSE06's, which may itself be too narrow."]}, "run_times": {"this_property": ["HSE06 single point with band energies (76 atoms, 18 k-points, bands at 7 k-points): 73 s on 32 vCPUs (Intel Xeon).", "r²SCAN+rVV10 single point with independent-particle optics (76 atoms, 36 k-points, 272 bands, k·p interpolation between the k-points): 88 s on 16 vCPUs (Intel Xeon).", "r²SCAN+rVV10 single point with independent-particle optics (76 atoms, 36 k-points, 1 k-point for the optics, 89 empty bands): 27 s on 16 vCPUs (AMD EPYC).", "Together these used 70 vCPU-minutes."]}}